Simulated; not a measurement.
{"formula": "Ca2MgIn6", "space_group": "P-3m1", "property": "Bader charges", "method": {"name": "r²SCAN, with Bader's analysis of the density", "program": "our DFT code", "known_error": "In our tests on over 100 crystals, our DFT code's and VASP's mean charges of an element differed by 0.01 e in the median, and by about 0.3 e at most, in perchlorates, where our DFT code's match a calculation with all the electrons."}, "notes": ["A Bader charge is not an oxidation state: in a salt it's usually smaller, and in an alloy it also counts how the atoms share the space.", "Our own script averages the atoms' charges, and gives any maximum of the density on a bond between two like atoms of a non-metal or metalloid to those atoms.", "Electrons between the atoms, as in an electride, count as an atom's unless the density has a maximum there."], "values": {"mean_charges_e": {"Ca": 1.37, "Mg": 1.43, "In": -0.69}, "mean_basin_volumes_Å3": {"Ca": 16.5, "Mg": 8.0, "In": 32.8}}, "structure": {"cell": {"a": 6.496, "c": 6.505}, "sites": [["Ca", "2d", "1/3", "2/3", 0.1398], ["Mg", "1a", 0, 0, 0], ["In", "6i", 0.1774, 0.8226, 0.6732]], "relaxed_in": "r²SCAN", "starting_structure": "a calculated one from the Alexandria database"}, "ground_state": {"method": "r²SCAN", "program": "our DFT code", "energy_above_hull_meV_per_atom": 59, "magnetic_order": "none"}, "run_times": {"this_property": ["Our DFT code, r²SCAN single point with Bader charges (9 atoms, 486 k-points): 22 s on 4 vCPUs (AMD EPYC)."]}}